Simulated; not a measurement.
{"formula": "La4Ce3YN8", "space_group": "R-3m", "property": "electric field gradients and quadrupole couplings", "method": {"name": "r²SCAN", "program": "dft", "known_error": "In our tests on 74 crystals, none a known magnet or with a U, 83 quadrupole couplings lay typically 10% from the measured ones, but small ones can be far off, and in four salts with nearly degenerate d orbitals Fe's Mössbauer splittings were mostly 1.6 to 3 times too large."}, "notes": ["The gradients are for atoms at rest. Vzz is the tensor's principal value of largest size. A coupling is the size of eQVzz/h, for the isotope's tabulated quadrupole moment Q (Stone, IAEA, INDC(NDS)-0833, 2021). A site's number counts its element's sites in the structure's order.", "Spin–orbit coupling is left out, which can move the gradients at and beside Ce. In our tests it moved some heavy elements' by next to nothing, and Bi's in Bi₂Se₃ by over half.", "The gradients are those of the magnetic state, whose order, uneven filling of the orbitals or slight distortion can give a site a gradient or an asymmetry that the structure's symmetry forbids. Where it makes a site's atoms differ, the largest is given. An NQR line leaves out the hyperfine field of that order, which would split it.", "The remaining notes are on the crystal's structure and ground state.", "r²SCAN leaves the 4f electron of trivalent Ce at the Fermi level, which can make an insulator a metal. A partly filled 4f shell has several states in r²SCAN, and a calculation can end in one that is up to 0.1 eV per atom above the lowest.", "r²SCAN can give a metal moments that are too large, or that the real one lacks, and can choose the wrong order."], "caution": "Some of these results are doubtful; see the notes after them.", "values": {"sites": {"La1": {"Vzz_1e21_V_per_m2": -6.74, "asymmetry": 0.0, "isotope": "139La", "quadrupole_coupling_size_MHz": 33.6, "highest_NQR_line_MHz": 7.2}, "La2": {"Vzz_1e21_V_per_m2": -7.23, "asymmetry": 0.1, "isotope": "139La", "quadrupole_coupling_size_MHz": 36.0, "highest_NQR_line_MHz": 7.71}, "Ce": {"Vzz_1e21_V_per_m2": null}, "Y": {"Vzz_1e21_V_per_m2": 2.07, "asymmetry": 0.0}, "N1": {"Vzz_1e21_V_per_m2": 0.05, "asymmetry": 0.0, "Vzz_axis": "along c", "isotope": "14N", "quadrupole_coupling_size_MHz": 0.026, "highest_NQR_line_MHz": 0.02}, "N2": {"Vzz_1e21_V_per_m2": 0.59, "asymmetry": 0.06, "Vzz_axis": "along its bonds to La and Y", "isotope": "14N", "quadrupole_coupling_size_MHz": 0.293, "highest_NQR_line_MHz": 0.224}}}, "structure": {"cell": {"a": 7.268, "c": 17.936}, "sites": [["La", "3a", 0, 0, 0], ["La", "9e", 0.5, 0, 0], ["Ce", "9d", 0.5, 0, 0.5], ["Y", "3b", 0, 0, 0.5], ["N", "6c", 0, 0, 0.2437], ["N", "18h", 0.1668, 0.8332, 0.0896]], "relaxed_in": "r²SCAN", "starting_structure": "a calculated one from the Alexandria database"}, "ground_state": {"method": "r²SCAN", "program": "dft", "energy_above_hull_meV_per_atom": 13, "magnetic_order": "ferromagnetic", "kind_of_order_is_decided_in_this_method": false}, "notes_on_the_results": {"notes": ["In 10²¹ V/m², Vzz comes out as +6.15 (asymmetry 0.20) at Ce. That isn't given as a value, since the f shell may be partly filled, and this calculation can't be relied on for which of its orbitals are filled.", "By Löwdin's projections, N1's p orbital along the axis of Vzz holds 1.37 electrons, and the two across it 1.37 each on average; N2's p orbital along the axis of Vzz holds 1.38 electrons, and the two across it 1.38 each on average. These counts move charge from anions to cations, so they compare only between sites with like neighbours, and to about 0.03 electron. In our tests an imbalance of under 0.2 electron followed the gradient poorly.", "At La1, La2 and Y, a coarser mesh of k-points may change the gradient by up to a quarter, or by 0.04 × 10²¹ V/m² where it is small.", "The remaining notes are on the crystal's structure and ground state.", "The magnetic order is undecided, since the lowest states are too close to rank with confidence."]}, "run_times": {"this_property": ["r²SCAN single point with electric field gradients, 2 runs (16 atoms, spin-polarised): 66 s (7×7×7 k-mesh) and 1.9 min (9×9×9 k-mesh) on 16 vCPUs (Intel Xeon).", "r²SCAN single point (16 atoms, 1,024 k-points, spin-polarised): 80 s on 16 vCPUs (AMD EPYC).", "Together these used 70 vCPU-minutes."]}}